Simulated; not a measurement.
{"defect": "interstitial H", "place": "8.1 Å from the electrode's outer plane at interface 1, in the amorphous ZrO₂", "stack": "amorphous ZrO₂ between TiN(001) electrodes with 5.2 more O per nm²", "series": ["Interstitial H, in a stack of amorphous ZrO₂ between TiN(001) electrodes with 5.2 more O per nm², by its depth", "Interstitials in the middle of the oxide, in a stack of amorphous ZrO₂ between TiN(001) electrodes with 5.2 more O per nm², by the element", "Interstitial H in the middle of the oxide, for amorphous ZrO₂ between electrodes, by the electrode"], "model": "The clean cell has 298 atoms and an area of 116 Å², with sides of 10.8 and 10.8 Å. It repeats the electrode and the oxide with no vacuum, so it's a shorted capacitor with two interfaces, whose outer planes of metal are 19.7 Å apart. The electrode is 5 atomic planes of rock-salt TiN(001). It has r²SCAN's lattice. The oxide has 6 O atoms beyond its formula for each interface. So thin a glass lies partly in layers along the electrodes. The learned potential PET-MAD melted the oxide and cooled it over 19 ps to its bulk's density, with springs that kept the electrode whole and the layers from mixing. r²SCAN took the lowest of 3 such stacks, tried 28 local disturbances on it (none of the last round lowered it by over 0.06 eV), and relaxed its atoms and period. It is one model, and a real interface has many structures. A barrier comes from a straight line through the oxide's inner potentials, extended towards the metal, though in a glass they can bend. ", "method": "Plane-wave PAW DFT in our DFT code, with waves that fade out about a cutoff of 510 eV and end at 561, a shifted 2×2×1 k-mesh and 0.2 eV of Gaussian smearing, extrapolated to none. The meta-GGA r²SCAN and the screened hybrid HSE06 each relaxed all the atoms, and the meta-GGA LAK is a single point on r²SCAN's structures. Each functional's last run had a search for lower electronic states, and a free spin unless a note says otherwise. A hybrid gives the oxide the widest gap of these, and is the least suited to the metal. The learned potential PET-MAD relaxed 26 starts at this site. r²SCAN relaxed 3 of the resulting forms, and then the lowest with its ions moved as for a higher and a lower charge. HSE06 began from r²SCAN's lowest, from any near rival of another charge, and with those moves if a level lay near the Fermi level. Before r²SCAN's lowest form was chosen, another learned potential relaxed 64 distortions of the best so far, and r²SCAN relaxed 1 of the new forms that it gave. The lattice is the clean stack's. Every formation energy includes r²SCAN's step to a 4×4×1 mesh, which is +0.07 eV. The oxide's band edges are its bulk's in the same functional, lined up by the potential at its inner atoms. A glass's lie in the tails of its bands. The cell is neutral, so any charge on the defect comes from the electrodes, whose Fermi level sets it. Every value is for this cell's 8.6 × 10¹³ defects per cm², with no correction to a lone defect. Inside the oxide that density favours smaller charges, lowers a positive defect's levels and raises a negative one's. No value has vibrations or temperature.", "known_errors": "Against 10 measured barriers for electrons, in stacks with stoichiometric interfaces, HSE06 was 1.34 eV off on average (42% of their size), mostly too low. That failed our check, as it did no better between like cases than predicting no change. Against 8 measured barriers for electrons, in stacks with oxidised interfaces, HSE06 was 0.80 eV off on average (25% of their size), mostly too low. That failed our check, as it did no better between like cases than predicting no change. A defect's shift of the barrier had the measured sign in 9 of 9 cases in HSE06, as a median over sites, though 7 of those medians were under 0.1 eV. No formation energy or size of a shift was checked. Where this model's barriers differ from a real gate's, a defect inside the oxide can take another charge there, and its energy differs by about its charge times that. In r²SCAN, doubling the cell's area (at one k-point) lowered the formation energies of charged defects inside the oxide by 0.07 to 0.21 eV in HfO₂ (four cases, averaging 3.5% of their mean size) and by 0.4 to 0.5 eV in SiO₂ (three, 23%). It moved two in amorphous Al₂O₃ by −0.1 and +0.7 eV, the second of which had rebuilt the small cell's glass, and two at an interface by up to 0.06 eV. A harder search, from other random starts, agreed within 0.02 eV in 22 of 23 sampled cases, and lowered one O vacancy in a glass by 1.4 eV (23%). Both used only PET-MAD. Further starts from another learned potential lowered 5 of 50 cases by over 0.1 eV, by a median of 0.4 eV (19%) and up to 4.8, and the method says whether this case had those. No search annealed, so a lower form can still be missed, above all in a glass.", "notes": ["In HSE06 and r²SCAN the bonding also changed over 5 Å from the defect (Zr162–O198 and Zr140–O268), which is particular to this model, and the bands' shifts include that dipole.", "Only places within 3 to 4 Å of one void were tried, and in a glass a search from 1 Å away has ended half an eV apart."], "conventions": "A formation energy exchanges atoms with H₂ molecules. Edges and peaks count from the Fermi level, and the near atoms' places from the defect, with z rising through the oxide from interface 1 to 2. The barrier runs from the Fermi level to the oxide's conduction edge, and HSE06's is for its own relaxed stack. The bands' shift fades towards a far electrode because the two are shorted. A peak is one in the density of Kohn–Sham states on the oxide's atoms near the defect, between −5 and +2.8 eV, and isn't a charge transition level. An orbital of both spins that lay wholly on those atoms would count as two states. The defect's charge state counts from the clean site, and is inferred from the count of electrons, the spin and the electrode's gain of Bader electrons, where those agree. Other charge states are given if they were found within 0.7 eV in r²SCAN, or 0.35 in HSE06. The electrode's gain is a tenth to four fifths of the charge, since the oxide's polarisation offsets part of it, and its outer layer can take part.", "formation_energy_eV": {"HSE06": -0.01, "LAK": 0.16, "r²SCAN": 0.02}, "inferred_charge_state": {"HSE06": "+1", "LAK": "+1", "r²SCAN": "+1"}, "electron_barrier_of_the_clean_interface_eV": {"HSE06": 2.0, "LAK": 1.77, "r²SCAN": 1.78}, "agreement_of_the_functionals": {"formation_energy": "within 0.05 eV of zero in some, with a spread of 0.17 eV"}, "relaxed_structure": {"HSE06": {"bonds_angstrom": {"H299": {"O194": 0.97}}, "new_bonds_between_host_atoms_angstrom": {"Zr162–O198": 2.48, "O168–Zr187": 2.49}, "broken_bonds_angstrom": {"O165–Zr187": 2.87}, "largest_move_of_a_host_atom_angstrom": {"within 5 Å": 0.39, "beyond": 0.4}, "near_atoms_angstrom": {"H299": [0.0, 0.0, 0.0], "O194": [-0.73, 0.05, -0.63], "O185": [0.07, -1.38, 1.8], "Zr224": [-1.44, -2.03, -0.12], "O158": [-0.42, 1.91, 1.64], "O161": [0.3, 2.51, -0.78], "O182": [2.51, 0.9, -0.49], "Zr247": [-1.61, 2.21, -0.06], "O174": [0.49, -2.65, -0.73], "Zr220": [0.27, 1.32, -2.53], "Zr135": [1.59, 2.3, 0.79], "O149": [2.17, 0.73, 1.95], "Zr201": [1.15, -0.36, 3.32], "O210": [2.91, -2.0, 0.02], "Zr263": [1.43, -3.03, 1.18], "O280": [-1.7, 2.17, -2.27], "O138": [-3.34, -1.38, -0.84]}}, "r²SCAN": {"bonds_angstrom": {"H299": {"O194": 0.97}}, "new_bonds_between_host_atoms_angstrom": {"Zr140–O268": 2.55}, "largest_move_of_a_host_atom_angstrom": {"within 5 Å": 0.36, "beyond": 0.35}}}, "other_minima_without_the_electronic_search": {"r²SCAN": [{"eV_higher": 0.04, "bonded_to": "one O"}, {"eV_higher": 0.18, "bonded_to": "one O"}, {"eV_higher": 1.45, "bonded_to": "two Zr"}]}, "electrons": {"HSE06": {"oxide_edges_nearest_the_defect_in_the_clean_stack_eV": {"valence": -3.12, "conduction": 1.95}, "those_edges_as_the_layer_of_defects_shifts_them_eV": {"valence": -3.29, "conduction": 1.77}, "peaks_that_it_adds_in_that_gap": "none found", "bader_electrons_gained_by_the_electrode": 0.35, "bader_charges": {"H299": 0.58, "O194": -1.33}, "their_changes_from_the_clean_stack": {"O194": 0.04}, "spin_on_the_near_atoms_muB": 0.0, "shift_of_the_oxide's_bands_eV_by_distance_from_that_interface": {"4 Å": -0.12, "7 Å": -0.16, "11 Å": -0.2, "13 Å": -0.16, "16 Å": -0.12}}, "LAK": {"oxide_edges_nearest_the_defect_in_the_clean_stack_eV": {"valence": -2.39, "conduction": 1.71}, "those_edges_as_the_layer_of_defects_shifts_them_eV": {"valence": -2.6, "conduction": 1.5}, "peaks_that_it_adds_in_that_gap": "none found", "bader_electrons_gained_by_the_electrode": 0.34, "bader_charges": {"H299": 0.57, "O194": -1.32}, "their_changes_from_the_clean_stack": {"O194": 0.03}, "spin_on_the_near_atoms_muB": 0.0, "shift_of_the_oxide's_bands_eV_by_distance_from_that_interface": {"4 Å": -0.16, "7 Å": -0.19, "11 Å": -0.2, "13 Å": -0.16, "16 Å": -0.13}}, "r²SCAN": {"oxide_edges_nearest_the_defect_in_the_clean_stack_eV": {"valence": -2.28, "conduction": 1.72}, "those_edges_as_the_layer_of_defects_shifts_them_eV": {"valence": -2.49, "conduction": 1.51}, "peaks_that_it_adds_in_that_gap": "none found", "bader_electrons_gained_by_the_electrode": 0.33, "bader_charges": {"H299": 0.58, "O194": -1.32}, "their_changes_from_the_clean_stack": {"O194": 0.02}, "spin_on_the_near_atoms_muB": 0.0, "shift_of_the_oxide's_bands_eV_by_distance_from_that_interface": {"4 Å": -0.16, "7 Å": -0.19, "11 Å": -0.2, "13 Å": -0.16, "16 Å": -0.13}}}, "in_a_second_code": {"about": "r²SCAN single points in VASP at 600 eV, on the same structures and 2×2×1 mesh, with and without spin, and with its own molecules' energies and our DFT code's step to the denser mesh.", "formation_energy_eV": 0.04}, "run_times": ["search of the defect's forms with the learned potential PET-MAD (299 atoms): 534 s on 16 vCPUs (AMD EPYC).", "relaxation with r²SCAN in our DFT code, 2 runs (298 atoms): 122 to 663 s each on 16 vCPUs (AMD EPYC, Intel Xeon).", "single point with r²SCAN in our DFT code, 4 runs (298 to 299 atoms): 236 to 792 s each on 32 vCPUs (AMD EPYC).", "relaxation with r²SCAN in our DFT code, 6 runs (299 atoms): 473 to 960 s each on 32 vCPUs (AMD EPYC, Intel Xeon).", "relaxations with a learned potential, and not DFT (299 atoms): 17 s on one shared H100.", "single point with HSE06 in our DFT code, 3 runs (298 to 299 atoms): 177 to 178 s each on one H200.", "relaxation with HSE06 in our DFT code, 3 runs (298 to 299 atoms): 34 to 59 s each on one H200.", "single point with LAK in our DFT code, 2 runs (298 to 299 atoms): 547 to 1,062 s each on 32 vCPUs (AMD EPYC, Intel Xeon)."]}